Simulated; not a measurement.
{"formula": "AgAu15In4", "space_group": "P4/mmm", "property": "Mössbauer parameters", "of": {"nucleus": "197Au"}, "method": {"name": "r²SCAN", "program": "dft", "known_error": "Those of linear gold(I) were 11 to 38% too small, and those of square-planar gold(III) up to 1.9 mm/s off, most of all where the measured one is near zero."}, "notes": ["Spin–orbit coupling is left out, which can move the gradients at and beside Au and In. In our tests it moved some heavy elements' by next to nothing, and Bi's in Bi₂Se₃ by over half."], "caution": "Some of these results are doubtful; see the notes after them.", "values": {"sites": {"Au1": {"isomer_shift_mm_per_s": null, "quadrupole_splitting_mm_per_s": -0.21}, "Au2": {"isomer_shift_mm_per_s": null, "quadrupole_splitting_mm_per_s": -0.83, "Vzz_1e21_V_per_m2": -7.78, "asymmetry": 0.05, "Vzz_axis": "at right angles to c"}, "Au3": {"isomer_shift_mm_per_s": null, "quadrupole_splitting_mm_per_s": -0.92, "Vzz_1e21_V_per_m2": -8.69, "asymmetry": 0, "Vzz_axis": "along c"}, "Au4": {"isomer_shift_mm_per_s": null, "quadrupole_splitting_mm_per_s": -0.89, "Vzz_1e21_V_per_m2": -8.36, "asymmetry": 0, "Vzz_axis": "along c"}, "Au5": {"isomer_shift_mm_per_s": null, "quadrupole_splitting_mm_per_s": -0.65, "Vzz_1e21_V_per_m2": -6.1, "asymmetry": 0.01, "Vzz_axis": "at right angles to c"}, "Au6": {"isomer_shift_mm_per_s": null, "quadrupole_splitting_mm_per_s": -0.87, "Vzz_1e21_V_per_m2": -8.19, "asymmetry": 0.08, "Vzz_axis": "at right angles to c"}}}, "structure": {"cell": {"a": 4.173, "c": 20.909}, "sites": [["Ag", "1a", 0, 0, 0], ["Au", "1c", 0.5, 0.5, 0], ["Au", "2e", 0, 0.5, 0.5], ["Au", "2h", 0.5, 0.5, 0.1981], ["Au", "2h", 0.5, 0.5, 0.3983], ["Au", "4i", 0, 0.5, 0.0973], ["Au", "4i", 0, 0.5, 0.2979], ["In", "2g", 0, 0, 0.196], ["In", "2g", 0, 0, 0.3992]], "relaxed_in": "r²SCAN", "starting_structure": "a calculated one from the Alexandria database"}, "ground_state": {"method": "r²SCAN", "program": "dft", "energy_above_hull_meV_per_atom": 20, "magnetic_order": "none"}, "notes_on_the_results": {"notes": ["The parameters are for atoms at rest. Velocities are for the γ ray of 77.3 keV. The splitting has the sign of eQVzz, for the ground level's tabulated quadrupole moment Q of +547 mb (Stone, IAEA, INDC(NDS)-0833, 2021). A site's number counts its element's sites in the structure's order.", "At Au1 the isomer shift comes out as −0.33 mm/s.", "At Au1, a coarser mesh of k-points changes the quadrupole splitting by 0.10 mm/s.", "So its gradient, in 10²¹ V/m², isn't given as a value: Vzz = −1.95 along c and η = 0.", "At Au2 the isomer shift comes out as +0.01 mm/s.", "At Au3 the isomer shift comes out as +0.14 mm/s.", "At Au4 the isomer shift comes out as +0.09 mm/s.", "At Au5 the isomer shift comes out as −0.07 mm/s.", "At Au5, a coarser mesh of k-points changes the quadrupole splitting by 0.05 mm/s.", "At Au6 the isomer shift comes out as −0.01 mm/s.", "By Löwdin's projections in the DFT code, Au3's d orbitals hold 9.73 electrons, and dxy + dx²−y² − (dxz + dyz)/2 − dz² is −0.04, with z along the axis of Vzz; Au4's d orbitals hold 9.73 electrons, and dxy + dx²−y² − (dxz + dyz)/2 − dz² is −0.04, with z along the axis of Vzz; Au6's d orbitals hold 9.73 electrons, and dxy + dx²−y² − (dxz + dyz)/2 − dz² is −0.03, with z along the axis of Vzz. These counts move charge from anions to cations, so they compare only between sites with like neighbours, and to about 0.03 electron. A positive imbalance makes Vzz more positive, but uneven p orbitals, which aren't counted, often outweigh it.", "The isomer shift is against a source in Pt, from the density at the nucleus by a straight line that is fitted to the measured shifts of 12 sites. It misses those by nearly a fifth of their range, so the shift isn't given as a value."]}, "run_times": {"this_property": ["r²SCAN single point with electric field gradients (20 atoms, 484 k-points): 3.1 min on 4 vCPUs (Intel Xeon).", "r²SCAN single point with electric field gradients on a coarser k-mesh as a check (20 atoms, 288 k-points): 3.5 min on 4 vCPUs (Intel Xeon).", "r²SCAN single point (20 atoms, 576 k-points): 26 s on 16 vCPUs (AMD EPYC).", "Together these used 33 vCPU-minutes."]}}